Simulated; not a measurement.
{"fragment": "Ir", "formula": "Ir", "covered_by": "I*, 6 in the cell, or 5.8 a nm²", "face": "Ir(111)", "about": "Part of a network of reactions for the thermal atomic layer deposition of Ir on itself. The slab was cut from the crystal at rev-vdW-DF2's lattice (a = 3.859 Å), and is 11.1 Å thick, with its lowest 67% of atoms held. In rev-vdW-DF2's tests of this slab with Cl, CO and an adatom, a finer k-mesh than the energies' moved an energy of adsorption by up to 0.02 eV (1.0%), a wider cell (where the site was the same) by 0.05 eV (2.3%), and more held layers by 0.06 eV (2.9%), where the percentages are of those energies' mean size.", "method": "Plane-wave PAW DFT in our DFT code. rev-vdW-DF2 made the structures and vibrations, from starts that learned potentials proposed, and r²SCAN+rVV10, optB88-vdW and RPBE are single points on those structures. optB88-vdW is close kin to rev-vdW-DF2, so their agreement shows little. RPBE has no dispersion, so it binds large fragments too weakly, to the slab and to each other. A star marks what is adsorbed. Energies are electronic, with no zero-point energy unless they say so. PET-MAD ran with D3 dispersion. The slab is Ir96, with its lowest 64 atoms held, in a cell of 1.03 nm² by 27.5 Å, with a dipole correction. Its k-mesh is 2×2 shifted for structures and 3×3 shifted for energies, which are extrapolated from a Gaussian smearing of 0.2 eV. Each energy had a search for lower electronic states. rev-vdW-DF2's also tested for a magnet, and the other methods have spin only where it found one. In a bond or a structure the slab's atoms are marked (s) and the layer's (l), and z is from the slab's highest atom under the layer alone. Atoms count as bonded within 1.22 times the sum of their covalent radii plus 0.1 Å, and hollows of different stacking aren't told apart. Wavenumbers are with the slab held still, so by the reduced mass the stretch of a bond to one of its atoms is too low, by up to about half where that atom is much the lighter. The layer is held still too, so the stretch of a heavy atom's bond to one of its light atoms can be several times too low. The layer's copies are spectators, and whatever the equation names is added to them. Every structure has that same count, which stay whole on the slab but are arranged anew, and its energy is taken against the layer alone, as its own search arranged it, which needn't be the lowest way. What is added can squeeze the spectators into the rest of a small cell, which can cost more than on a wide face at this coverage. Only a metal atom that is added, bare or in a complex, may bond to spectators, and not if one of its ligands is their like. Any other bond to one counts as another species, and so as another step. Whether such a layer would form, or last at a process's temperature, isn't tested here.", "the_layer_alone_in_rev-vdW-DF2": {"copies_by_their_bonds": {"I to 3 Ir": 4, "I to 2 Ir": 1, "I to 1 Ir": 1}}, "known_errors": ["Against 9 binding energies of H, O and small molecules on Ru, Rh and Ir, derived from measurements, the mean absolute error was 0.33 eV (29% of the mean size) in rev-vdW-DF2, 0.49 (43%) in r²SCAN+rVV10, 0.33 (29%) in optB88-vdW and 0.29 (25%) in RPBE. In rev-vdW-DF2, all of them were too strong. RPBE's error is mostly that of NH₃ and two alkanes, which it binds too weakly or not at all. In rev-vdW-DF2, 7 differences between them of over 0.2 eV (0.61 on average) were 25% off, and 100% had the right sign. So rev-vdW-DF2 missed our pass mark (0.2 eV and 25%, with differences under 50% off and 85% right in sign). Trends between faces are barely tested. No measured case had a halogen, a precursor or a large ligand, or was on Mo or a compound.", "That check is of clean faces. Among spectators only two values were checked, water's binding among O on Ru and CO's barrier to burning among O on Rh (with 0.44 of a layer, against the measured 0.5), and the mean absolute error was 0.18 eV (20% of the mean size) in rev-vdW-DF2, 0.33 (37%) in r²SCAN+rVV10, 0.18 (21%) in optB88-vdW and 0.27 (30%) in RPBE. These are too few for a pass.", "A lower arrangement may exist. A fragment that is no step's reactant has seldom had such a start.", "Of 161 random states and tops on covered faces, a search twice as long from another seed found one lower by over 0.1 eV for 29 (18%), by 1.12 eV at most, and only a higher one for 25. It found one for 1 of the 2 that had none.", "In 14 random cases with no spin in the narrower cells, VASP's r²SCAN+rVV10 gave the saddles' heights over their two ends within 0.008 eV of this program's on average (1.0% of their mean size), and 0.04 eV at worst."], "search": "The learned potential PET-MAD relaxed 72 starts, and then 32 changes to the lowest. Some were set aside, as a spectator rose out of contact with the slab (5 starts). Another learned potential relaxed the lowest again. DFT relaxed 5 of the proposed structures.", "reaction": "Ir(solid) → Ir*", "its_energy_eV": {"covered": {"rev-vdW-DF2": 0.82, "r²SCAN+rVV10": 0.97, "optB88-vdW": 0.72, "RPBE": 0.68, "range": "0.29 eV, 36% of their mean size (0.25 eV without RPBE)", "signs": "agree"}, "clean": {"rev-vdW-DF2": 1.83, "r²SCAN+rVV10": 1.93, "optB88-vdW": 1.73, "RPBE": 1.72}}, "rise_from_the_clean_face_eV": {"rev-vdW-DF2": -1.01, "r²SCAN+rVV10": -0.97, "optB88-vdW": -1.02, "RPBE": -1.04, "range": "0.07 eV, 7% of their mean size (0.05 eV without RPBE)", "signs": "agree"}, "in_rev-vdW-DF2": {"bonded": "Ir to 3 Ir; Ir to a spectator's I (×3)", "bonded_on_the_clean_face": "Ir to 3 Ir", "bonds_to_the_slab_Å": {"Ir1–Ir(s)": [2.59, 2.65, 2.68]}, "bader_charge_e": -0.07, "work_function_eV": {"the_layer_alone": 4.55, "with_it": 4.56}, "wavenumbers_cm-1": "103 115 136", "to_the_nearest_spectators_Å": ["Ir1–I(l) 2.62", "Ir1–I(l) 2.62", "Ir1–I(l) 2.65"], "structure_Å": "Ir1 0.00 0.00 1.99; Ir(s) 1.33 0.87 -0.13; Ir(s) -0.03 -1.49 -0.13; Ir(s) -1.38 0.87 -0.13; I(l) 2.32 -1.04 2.63; I(l) -2.34 -1.01 2.61; I(l) -0.02 2.56 2.66"}, "run_times": ["a search for a fragment's layers with the learned potential PET-MAD (106 atoms): 1,643 s on 16 vCPUs (AMD EPYC).", "anneals by molecular dynamics, and relaxations with a learned potential, and not DFT (102 atoms): 94 s on one shared H100.", "relaxations with a learned potential, and not DFT, 2 runs (102 to 103 atoms): 1 s each on one shared H100.", "rev-vdW-DF2 relaxation of a slab in our DFT code, 9 runs (102 to 103 atoms): 122 to 695 s each on 16 vCPUs (AMD EPYC, Intel Xeon).", "rev-vdW-DF2 single point on a slab in our DFT code, with a search for lower electronic states, 3 runs (102 to 103 atoms): 68 to 807 s each on 16 vCPUs (AMD EPYC, Intel Xeon).", "a search for a fragment's poses with the learned potential PET-MAD (97 atoms): 60 s on 16 vCPUs (AMD EPYC).", "a search for a fragment's poses among spectators with the learned potential PET-MAD (103 atoms): 417 s on 16 vCPUs (AMD EPYC).", "r²SCAN+rVV10 single point on a slab in our DFT code, with a search for lower electronic states, 2 runs (102 to 103 atoms): 242 to 312 s each on 16 vCPUs (AMD EPYC).", "optB88-vdW single point on a slab in our DFT code, with a search for lower electronic states, 2 runs (102 to 103 atoms): 81 to 108 s each on 16 vCPUs (AMD EPYC).", "RPBE single point on a slab in our DFT code, with a search for lower electronic states, 2 runs (102 to 103 atoms): 90 to 91 s each on 16 vCPUs (AMD EPYC, Intel Xeon).", "rev-vdW-DF2 force constants of an adsorbate by finite differences in our DFT code (103 atoms): 203 s on 16 vCPUs (AMD EPYC)."]}